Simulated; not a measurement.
{"formula": "Ag2Zn2F7", "space_group": "Fd-3m", "property": "surface energy and work function", "of": {"face": "(1 1 1)", "terminations": ["3 F, with AgZn3 at 0.48 Å beneath it as cut", "3 F, with F at 0.26 Å beneath it as cut"]}, "method": {"name": "r²SCAN on a slab", "program": "dft", "known_error": "In our r²SCAN tests on four faces of Fe and Ni, work functions were 0.25 to 1.0 eV too low, and Fe's mean surface energy matched measurement; other magnets' are untested."}, "notes": ["The slab was started in the crystal's magnetic order, and no other was tried at the face.", "The surface stress is rough: in our test on one face of a metal, it went from 0.8 to 1.9 N/m with the mesh and the thickness.", "The moments are sizes, for each element's outermost atoms, however deep those lie. Each is within a sphere whose radius is about 0.4 of its atom's shortest bond, so a change in that bond at the face changes the value by that alone.", "The cut breaks 8.6 Ag–F (2.25 to 2.54 Å) and 6.4 Zn–F (2.02 Å) bonds per nm², for the two new faces together.", "The slab's two sides differ, so its energy and stress are their means, and any pair of numbers is in the order of the terminations.", "The slab is bare and stoichiometric. A learned potential (PET-OMat) chose its cut and starting positions, from which r²SCAN relaxed it, with its middle held. A reconstruction may have been missed, and no other thickness was tried.", "The remaining notes are on the crystal's structure and ground state.", "Without a U, r²SCAN can turn an insulating oxide or halide with moments into a metal.", "r²SCAN can give a metal moments that are too large, or that the real one lacks, and can choose the wrong order."], "caution": "The crystal's structure or ground state is in some doubt; see the notes after the results.", "values": {"mean_surface_energy_J_per_m2": 0.43, "work_function_eV": [6.63, 7.8], "mean_tensile_surface_stress_averaged_over_directions_N_per_m": 1.7, "outer_atoms_move_out_from_slab_middle_A": [{"F": 0.11}, {"F": -0.16}], "moment_within_spheres_of_topmost_atoms_μB": [{"Ag": 0.02}, {"Ag": 0.43}], "their_moment_within_spheres_in_the_crystal_μB": [{"Ag": 0.33}, {"Ag": 0.33}]}, "structure": {"origin_choice": 2, "cell": {"a": 10.372}, "sites": [["Ag", "16c", 0, 0, 0], ["Zn", "16d", 0.5, 0.5, 0.5], ["F", "8a", 0.125, 0.125, 0.125], ["F", "48f", 0.4193, 0.125, 0.125]], "relaxed_in": "r²SCAN", "starting_structure": "a calculated one from the Alexandria database", "slab": {"atoms": 44, "thickness_A": 12.0, "surface_cell": {"a": 7.33, "b": 7.33, "gamma": 120.0}}}, "ground_state": {"method": "r²SCAN", "program": "dft", "energy_above_hull_meV_per_atom": 11, "magnetic_order": "ferromagnetic"}, "notes_on_the_results": {"notes": ["The remaining notes are on the crystal's structure and ground state.", "The Ag ions lie on a symmetry axis and, by a rough count from the net moment, may have their d level partly filled, and no run started from a Jahn–Teller distortion that alternates from ion to ion. So r²SCAN could have missed a gap that needs such a distortion, or an order of the orbitals or charges.", "The ground state's Fermi level lies about 0.2 eV below a gap of about 2.7 eV, with 2 holes between them for every 22 atoms."]}, "run_times": {"this_property": ["The learned potential PET-OMat, first guess at the structure, which DFT may not use (22 atoms): 8 s on 4 vCPUs (AMD EPYC).", "The learned potential PET-OMat, screening and relaxations of candidate slabs, 4 runs: from 2.6 min (at most 96 atoms, 1 face) to 3.5 min (at most 96 atoms, 4 faces) on 16 vCPUs, summing to 13 min.", "r²SCAN relaxation in a fixed cell, 5 runs (spin-polarised, cell with vacuum): from 45 s (44 atoms, 25 k-points, 5 steps) to 4.3 min (66 atoms, 20 k-points, 6 steps) on 16 vCPUs (AMD EPYC), summing to 13 min.", "r²SCAN single point, 8 runs (spin-polarised): from 48 s (44 atoms, 64 k-points, cell with vacuum) to 4.3 min (66 atoms, 48 k-points, cell with vacuum) on 16 vCPUs, summing to 20 min.", "Together these used 12 vCPU-hours.", "These runs were for 5 cuts of its faces together."]}}